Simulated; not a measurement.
{"formula": "C15H11NOS2", "space_group": "P-1", "property": "effective masses", "method": {"name": "r²SCAN+rVV10 without spin–orbit coupling or phonons, as the bare bands' conductivity masses, averaged over each edge's carriers at 300 K", "program": "The DFT code and BoltzTraP2 26.3.1"}, "notes": ["A carrier's mass is the harmonic mean over directions.", "The distance to the next band is the least at one k-point, among the states within 0.1 eV of the edge.", "Coordinates of k are in the reciprocal axes of the conventional cell.", "The remaining notes are on the crystal's structure and ground state.", "In a crystal of molecules, the gap in r²SCAN+rVV10 was typically 35 to 45% narrower than by G₀W₀ in our tests."], "values": {"electron_mass_mₑ": 5.3, "electron_masses_by_direction_mₑ": {"at 2° from a": 2.1, "at 13° from [011]": 18, "at 4° from [01−1]": 36}, "electron_density_of_states_mass_mₑ": 6.2, "effective_density_of_conduction_states_at_300_K_per_cm3": 3.9e+20, "conduction_bottom_at": "zone-boundary point k = (0.5, 0.5, 0.5)", "distance_to_the_next_conduction_band_eV": 0.03, "hole_mass_mₑ": 3.2, "hole_masses_by_direction_mₑ": {"at 3° from [1−1−1]": 1.2, "at 14° from [1−11]": 16, "at 21° from [110]": 33}, "hole_density_of_states_mass_mₑ": 6.7, "effective_density_of_valence_states_at_300_K_per_cm3": 4.3e+20, "valence_top_at": "near k = (0.42, 0.17, 0.25)", "distance_to_the_next_valence_band_eV": 0.11}, "structure": {"cell": {"a": 5.542, "b": 9.475, "c": 12.05, "alpha": 85.32, "beta": 88.01, "gamma": 85.29}, "sites": [["C", "2i", 0.0169, 0.201, 0.4017], ["C", "2i", 0.0219, 0.3331, 0.4615], ["C", "2i", 0.0248, 0.9485, 0.2957], ["C", "2i", 0.1744, 0.0099, 0.6374], ["C", "2i", 0.1777, 0.8839, 0.5856], ["C", "2i", 0.2135, 0.1583, 0.3331], ["C", "2i", 0.2181, 0.0342, 0.2796], ["C", "2i", 0.2845, 0.3256, 0.0166], ["C", "2i", 0.2703, 0.7599, 0.877], ["C", "2i", 0.3, 0.6996, 0.2731], ["C", "2i", 0.3626, 0.4026, 0.1013], ["C", "2i", 0.3652, 0.569, 0.2172], ["C", "2i", 0.3511, 0.8341, 0.9608], ["C", "2i", 0.4295, 0.2084, 0.9866], ["C", "2i", 0.414, 0.6407, 0.8469], ["H", "2i", 0.0936, 0.4187, 0.4071], ["H", "2i", 0.14, 0.3144, 0.5332], ["H", "2i", 0.1583, 0.6307, 0.5083], ["H", "2i", 0.1162, 0.3599, 0.9755], ["H", "2i", 0.1006, 0.7923, 0.837], ["H", "2i", 0.3246, 0.0766, 0.6253], ["H", "2i", 0.2409, 0.9257, 0.9876], ["H", "2i", 0.3304, 0.8531, 0.5316], ["H", "2i", 0.3656, 0.2235, 0.3216], ["H", "2i", 0.3712, 0.0041, 0.2257], ["H", "2i", 0.3745, 0.149, 0.9199], ["O", "2i", 0.4282, 0.7388, 0.3425], ["N", "2i", 0.2423, 0.5216, 0.1401], ["S", "2i", 0.0248, 0.7914, 0.2261], ["S", "2i", 0.3613, 0.5261, 0.7483]], "relaxed_in": "r²SCAN+rVV10", "starting_structure": "a measured one from the Crystallography Open Database"}, "ground_state": {"method": "r²SCAN+rVV10", "program": "dft", "energy_above_hull_meV_per_atom": 196, "magnetic_order": "none"}, "notes_on_the_results": {"notes": ["The remaining notes are on the crystal's structure and ground state.", "Its volume ends 8% smaller than in the measured structure from which it began. The calculation leaves out thermal and zero-point expansion."], "on_the_method": {"known_error": "We have no test on crystals of molecules or on bands as narrow as its electrons' and holes', whose masses depend strongly on the functional, and whose real carriers often hop as small polarons."}}, "run_times": {"this_property": ["r²SCAN+rVV10 single point with band energies, 6 runs (60 atoms, 16 k-points): from 12 s (bands at 2 k-points) to 85 s (bands at 264 k-points) on 16 vCPUs (Intel Xeon), summing to 5.5 min.", "BoltzTraP2, band interpolation and Boltzmann transport (60 atoms, 6 bands, 573 irreducible k-points): 4 s on 4 vCPUs (AMD EPYC).", "Together these used 89 vCPU-minutes."]}}